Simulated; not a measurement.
{"formula": "Ag3(PF6)F2", "space_group": "C222", "property": "band gap", "method": {"name": "HSE06, without phonons or spin–orbit coupling, but for the values that name the coupling", "program": "dft", "known_error": "In our tests on 80 compounds of Cu or Ag, HSE06 missed the measured gap by 0.35 eV on average, and was usually too narrow."}, "caution": "The crystal's structure or ground state is in some doubt; see the notes after the results.", "values": {"band_gap_eV": 3.24, "gap_type": "direct", "valence_top_at": "Γ", "conduction_bottom_at": "Γ", "least_direct_gap_eV": 3.24, "band_gap_with_spin_orbit_eV": 3.19}, "structure": {"cell": {"a": 5.476, "b": 7.433, "c": 8.818}, "sites": [["Ag", "2a", 0, 0, 0], ["Ag", "4k", 0.25, 0.25, 0.7929], ["P", "2d", 0, 0, 0.5], ["F", "4g", 0, 0.2865, 0], ["F", "4h", 0, 0.2149, 0.5], ["F", "8l", 0.2099, -0.0032, 0.6307]], "relaxed_in": "r²SCAN+rVV10", "starting_structure": "a calculated one from the Alexandria database"}, "ground_state": {"method": "r²SCAN+rVV10", "program": "dft", "energy_above_hull_meV_per_atom": 115, "band_gap_eV": 1.8, "magnetic_order": "none"}, "notes_on_the_results": {"notes": ["The gap with spin–orbit coupling is HSE06's, less the 0.05 eV that the coupling takes from the gap in r²SCAN on this structure.", "The remaining notes are on the crystal's structure and ground state.", "The crystal's relaxation moved far from the starting structure.", "The crystal's strongest bonds, judged by their lengths, formed layers before its relaxation, and now form a three-dimensional network."]}, "run_times": {"this_property": ["HSE06 single point with band energies (12 atoms, 63 k-points, bands at 7 k-points): 27 s on 16 vCPUs (AMD EPYC).", "r²SCAN single point, 2 runs (12 atoms): 12 s (48 k-points) and 30 s (256 k-points) on 4 vCPUs (AMD EPYC).", "r²SCAN single point with band energies, 2 runs (12 atoms, 48 k-points): 13 s (bands at 18 k-points) and 24 s (bands at 80 k-points) on 4 vCPUs (AMD EPYC).", "r²SCAN+SOC single point with band energies (12 atoms, 48 k-points, with a search for the band edges over many further k-points): 34 s on 16 vCPUs (AMD EPYC).", "Together these used 22 vCPU-minutes.", "Of these, the runs added for a study of the band edges with spin–orbit coupling (methods run: r²SCAN, r²SCAN+SOC) used 14 vCPU-minutes.", "A calculation may also rest on runs that weren't added for it."]}}